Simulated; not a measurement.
{"material": "amorphous SiO₂/largely crystalline HfO₂ with an oxide layer of 75% Lu and 25% Sr", "family": "dipole layers between amorphous silica and largely crystalline hafnia", "design": {"dopant": "Lu", "codopant": "Sr", "share": 25}, "added_cations_1e14_per_cm2": {"Lu": 5.44, "Sr": 1.81}, "method": "Learned potentials made this structure. NEP89 quenched the two films, and PET-MAD relaxed them, and then, with every mass set to 25 u, melted the middle of the stack at 5000 K, held it at 3200 K for 4.5 ps, cooled it to 1400 K in 9 ps and then to 100 K, and relaxed it. r²SCAN at 500 eV (PAW, Γ point, dipole correction) then relaxed it for up to 12 steps, towards 0.12 eV/Å. Atoms tagged 0 stayed where the potentials put them, and those tagged 2 moved as one body. The undoped stacks' and crystalline oxides' values were calculated beforehand in the DFT code, with the same PAW files. A threshold shift is the vacuum step of a blank, which is the same stack with a layer of HfO₂, less this stack's.", "check_against_measurements": "This method missed its check: for six elements, differences between mean shifts were 0.32 V off, where 0.25 was allowed and predicting no change gives 0.44. That supports a large change's direction, and not its size. The other quantities are unchecked. No measured shift was compared for Lu. Measured with Sr alone, in other stacks: the most negative of five caps of unknown dose (Kirsch et al., Applied Physics Letters, 2008), whose shifts were 0.25 to 0.6 V in size (Sivasubramani et al., VLSI Symposium 2007).", "limits": "There is no silicon channel, gate metal or fixed charge, and the layer was put at the interface by hand. The potentials have no explicit long-range electrostatics. PET-MAD's energies favour large dipoles more than r²SCAN's do, so it probably exaggerates differences between layers. The slab's free faces can set its gap. The melt's height is fixed by an assumed volume for each oxide, which the added thickness mostly repeats.", "note": "This is one small glass. Its step scatters from glass to glass by 0.6 to 1.2 V, depending on the layer, so only the mean of many is a prediction. A state's shares are as the DFT code divides it among the atoms, and another division would give other shares.", "zero_of_the_shifts": "The blank only adds HfO₂ to HfO₂, which should shift nothing, yet its vacuum step lies 0.26 ± 0.05 V from that of the stack with no layer, for an unknown cause. So the zero of these shifts is unsure by about that much, and those from the blank were mostly more negative than the measured ones.", "threshold_shift_of_all_cells_V": {"mean": -0.418, "standard_error": 0.079, "cells": 126, "mean_from_the_stack_with_no_layer": -0.154}, "r2SCAN": {"vacuum_step_hafnia_less_silica_eV": -1.425, "slab_gap_eV": 3.498, "highest_filled_state_shares": {"O": 0.94, "Si": 0.04, "Hf": 0.0, "Lu": 0.0, "Sr": 0.02}, "lowest_empty_state_shares": {"O": 0.4, "Si": 0.0, "Hf": 0.6, "Lu": 0.0, "Sr": 0.0}, "threshold_shift_V": -0.265, "largest_force_left_eV_per_angstrom": 0.09, "dopants": {"Lu": {"effective_coordination_number": 5.37, "oxygen_bond_angstrom": 2.184, "share_of_its_oxygens_on_Si": 0.35, "share_of_its_oxygens_on_Hf": 0.77}, "Sr": {"effective_coordination_number": 5.3, "oxygen_bond_angstrom": 2.585, "share_of_its_oxygens_on_Si": 0.67, "share_of_its_oxygens_on_Hf": 0.67}}, "Si_O_Si_bridges": 41, "oxygens_on_one_Si": 13, "O_O_bonds": 0}, "structure_from_the_learned_potentials": {"cell_angstrom": [10.5, 10.5, 29.0], "elements": "O O O O O O O O O Si O O Si Si O Si Si Si O O O O O O O Si O O O O O Si O O O O O O O O O O Si Si Si O Si O O O Si O O O Si Si O O Si Si Si O Si O Si Si O O Si O Si Si O Hf O O O O O O O Hf Hf O O O Hf Hf O Hf O O O Hf Hf O Hf O O O Hf O O O O O O Hf O O O O Hf O O Hf O Hf Hf O O O O Hf O Hf O O O O O Hf O Hf Hf O Hf Hf O Hf O Hf O O O O O O O Lu O O O Sr Lu O O Lu Lu O Sr Lu Lu", "tags": "1001000100101011101011011101100011011110001100100000001011101111101100002221211212211121211222111111121212112122211111221221121112222212212221221111111111111111111", "positions_angstrom": [[2.96, 2.513, 10.05], [7.977, 2.748, 6.882], [0.426, 9.484, 7.464], [1.5, 8.674, 11.285], [2.584, 2.646, 5.754], [4.185, 0.449, 6.216], [9.515, 9.741, 5.278], [1.656, 5.566, 9.904], [2.039, 4.202, 7.781], [7.746, 1.691, 8.078], [0.978, 6.789, 12.991], [6.371, 1.012, 7.621], [2.527, 1.063, 9.461], [0.568, 9.525, 5.838], [5.414, 1.746, 11.304], [5.309, 5.164, 9.698], [2.187, 7.768, 12.462], [9.56, 9.828, 8.252], [8.382, 7.251, 12.734], [1.297, 8.131, 5.34], [8.55, 6.015, 10.23], [3.798, 0.17, 9.778], [8.597, 4.931, 5.64], [7.798, 1.018, 12.099], [7.521, 2.077, 9.656], [3.72, 2.046, 13.992], [0.085, 3.268, 6.252], [9.015, 4.603, 12.436], [5.836, 6.299, 10.758], [8.351, 9.051, 7.497], [9.152, 0.88, 8.082], [5.559, 10.349, 6.874], [4.629, 0.777, 13.825], [4.485, 3.378, 14.589], [2.138, 6.81, 7.516], [1.205, 0.61, 10.276], [9.808, 9.388, 9.791], [6.458, 10.22, 10.206], [3.238, 2.624, 12.504], [9.245, 4.48, 8.224], [2.243, 1.184, 7.907], [7.773, 6.522, 7.592], [0.891, 5.763, 14.249], [4.914, 7.321, 11.651], [9.147, 3.828, 6.716], [1.614, 5.299, 5.458], [4.146, 2.711, 11.167], [8.038, 7.598, 5.255], [1.598, 0.23, 5.505], [6.657, 4.666, 8.851], [1.607, 3.85, 6.262], [4.051, 5.562, 8.774], [10.165, 6.702, 6.621], [6.602, 9.758, 5.734], [6.831, 1.166, 10.823], [1.216, 6.734, 6.181], [10.156, 10.285, 12.233], [5.616, 7.86, 12.962], [5.036, 9.651, 9.661], [2.69, 1.112, 6.338], [8.558, 6.016, 11.847], [3.397, 6.78, 11.985], [9.112, 0.769, 13.002], [4.567, 8.448, 10.551], [0.426, 9.808, 10.902], [8.066, 5.465, 8.772], [4.798, 4.102, 10.794], [9.933, 2.116, 13.394], [8.619, 6.443, 6.219], [5.19, 9.317, 8.105], [2.451, 5.576, 8.529], [8.099, 9.102, 5.885], [5.45, 4.006, 21.928], [3.981, 7.506, 23.315], [2.685, 2.26, 23.69], [9.413, 0.776, 17.127], [5.127, 9.256, 23.741], [6.744, 2.165, 20.107], [7.495, 4.992, 15.154], [7.98, 4.008, 21.738], [6.669, 9.556, 15.67], [6.567, 5.756, 22.218], [1.316, 2.259, 22.215], [4.567, 4.84, 16.7], [10.358, 2.959, 16.026], [6.854, 7.442, 17.819], [1.318, 9.258, 22.213], [9.217, 3.892, 14.521], [10.378, 2.256, 23.742], [2.616, 0.715, 19.558], [7.185, 5.791, 19.936], [2.686, 9.261, 23.688], [2.684, 5.762, 23.689], [3.98, 0.506, 23.318], [5.507, 1.896, 18.499], [3.867, 2.553, 19.409], [8.02, 3.886, 19.553], [1.788, 9.308, 19.98], [1.386, 2.346, 20.1], [4.412, 7.768, 18.799], [8.218, 0.408, 19.699], [2.73, 7.508, 21.73], [3.886, 5.504, 19.642], [5.125, 5.756, 23.74], [2.746, 8.661, 13.698], [7.935, 5.759, 23.694], [9.5, 9.427, 19.684], [6.09, 3.753, 15.825], [0.2, 4.009, 21.928], [6.895, 9.188, 20.035], [0.201, 7.508, 21.928], [10.379, 9.258, 23.741], [9.231, 7.508, 23.32], [9.968, 5.818, 14.988], [9.234, 2.112, 19.576], [2.509, 4.1, 19.625], [2.406, 1.902, 14.958], [0.306, 9.239, 18.016], [3.979, 4.005, 23.318], [7.981, 0.508, 21.736], [2.118, 6.037, 15.286], [7.937, 2.26, 23.695], [7.982, 7.507, 21.736], [7.621, 0.756, 16.067], [6.6, 3.79, 18.042], [6.568, 2.258, 22.22], [1.812, 3.701, 17.77], [0.714, 9.455, 16.014], [1.403, 5.779, 20.114], [2.73, 0.508, 21.732], [5.452, 0.508, 21.928], [9.233, 0.506, 23.319], [0.202, 0.508, 21.924], [1.316, 5.759, 22.215], [2.696, 7.359, 19.595], [5.127, 2.257, 23.745], [6.568, 9.257, 22.218], [0.047, 2.588, 18.04], [5.454, 7.507, 21.927], [9.23, 4.007, 23.322], [7.936, 9.26, 23.693], [8.119, 7.687, 19.366], [2.728, 4.008, 21.734], [10.378, 5.758, 23.743], [1.707, 7.782, 17.887], [7.723, 2.518, 15.071], [8.894, 0.087, 14.466], [1.037, 4.222, 13.835], [4.173, 8.753, 16.141], [4.94, 9.318, 14.285], [4.336, 0.203, 18.67], [1.301, 0.742, 18.048], [9.531, 4.306, 18.448], [8.203, 7.436, 15.295], [0.408, 0.959, 15.301], [5.722, 1.82, 16.502], [7.002, 0.408, 18.087], [5.535, 9.163, 17.688], [2.3, 8.09, 15.804], [9.373, 7.863, 17.78], [0.974, 3.926, 11.38], [5.48, 5.878, 18.367], [2.678, 4.028, 15.842]]}, "structure_after_r2SCAN": {"cell_angstrom": [10.5, 10.5, 29.0], "elements": "O O O O O O O O O Si O O Si Si O Si Si Si O O O O O O O Si O O O O O Si O O O O O O O O O O Si Si Si O Si O O O Si O O O Si Si O O Si Si Si O Si O Si Si O O Si O Si Si O Hf O O O O O O O Hf Hf O O O Hf Hf O Hf O O O Hf Hf O Hf O O O Hf O O O O O O Hf O O O O Hf O O Hf O Hf Hf O O O O Hf O Hf O O O O O Hf O Hf Hf O Hf Hf O Hf O Hf O O O O O O O Lu O O O Sr Lu O O Lu Lu O Sr Lu Lu", "tags": "1001000100101011101011011101100011011110001100100000001011101111101100002221211212211121211222111111121212112122211111221221121112222212212221221111111111111111111", "positions_angstrom": [[3.066, 2.606, 9.928], [7.977, 2.748, 6.882], [0.426, 9.484, 7.464], [1.551, 8.767, 11.148], [2.584, 2.646, 5.754], [4.185, 0.449, 6.216], [9.515, 9.741, 5.278], [1.653, 5.559, 9.9], [2.039, 4.202, 7.781], [7.746, 1.691, 8.078], [0.974, 6.936, 12.867], [6.371, 1.012, 7.621], [2.582, 1.136, 9.446], [0.568, 9.525, 5.838], [5.46, 1.837, 11.263], [5.321, 5.211, 9.689], [2.219, 7.854, 12.322], [9.56, 9.828, 8.252], [8.47, 7.457, 12.605], [1.297, 8.131, 5.34], [8.566, 6.123, 10.164], [3.847, 0.236, 9.756], [8.597, 4.931, 5.64], [7.855, 1.102, 12.049], [7.558, 2.162, 9.628], [3.715, 2.171, 13.89], [0.085, 3.268, 6.252], [9.099, 4.775, 12.348], [5.846, 6.41, 10.661], [8.351, 9.051, 7.497], [9.152, 0.88, 8.082], [5.559, 10.349, 6.874], [4.624, 0.902, 13.747], [4.455, 3.565, 14.358], [2.138, 6.81, 7.516], [1.254, 0.739, 10.284], [9.829, 9.472, 9.804], [6.528, 10.312, 10.141], [3.191, 2.631, 12.379], [9.245, 4.48, 8.224], [2.243, 1.184, 7.907], [7.773, 6.522, 7.592], [0.878, 5.934, 14.136], [4.957, 7.35, 11.659], [9.147, 3.828, 6.716], [1.614, 5.299, 5.458], [4.184, 2.79, 11.107], [8.038, 7.598, 5.255], [1.598, 0.23, 5.505], [6.657, 4.666, 8.851], [1.607, 3.85, 6.262], [4.051, 5.562, 8.774], [10.165, 6.702, 6.621], [6.602, 9.758, 5.734], [6.873, 1.25, 10.79], [1.216, 6.734, 6.181], [10.238, 10.408, 12.223], [5.642, 7.742, 13.033], [5.088, 9.722, 9.662], [2.69, 1.112, 6.338], [8.659, 6.193, 11.766], [3.411, 6.834, 11.878], [9.189, 0.927, 12.94], [4.672, 8.629, 10.713], [0.469, 9.92, 10.873], [8.066, 5.465, 8.772], [4.831, 4.21, 10.856], [9.976, 2.31, 13.252], [8.619, 6.443, 6.219], [5.19, 9.317, 8.105], [2.451, 5.576, 8.529], [8.099, 9.102, 5.885], [5.32, 4.294, 21.686], [3.851, 7.795, 23.074], [2.555, 2.548, 23.449], [9.269, 0.901, 17.154], [4.997, 9.544, 23.499], [6.618, 2.448, 19.874], [7.465, 5.194, 14.938], [7.85, 4.296, 21.496], [6.642, 9.776, 15.498], [6.437, 6.044, 21.977], [1.186, 2.547, 21.974], [4.522, 5.1, 16.453], [10.21, 3.106, 15.919], [6.788, 7.696, 17.596], [1.188, 9.546, 21.972], [9.166, 4.063, 14.396], [10.248, 2.544, 23.5], [2.505, 0.998, 19.299], [7.042, 6.061, 19.732], [2.556, 9.549, 23.446], [2.554, 6.05, 23.448], [3.85, 0.794, 23.076], [5.386, 2.172, 18.275], [3.736, 2.821, 19.177], [7.895, 4.162, 19.337], [1.647, 9.601, 19.729], [1.248, 2.631, 19.842], [4.344, 8.035, 18.625], [8.137, 0.684, 19.434], [2.601, 7.796, 21.489], [3.79, 5.772, 19.391], [4.995, 6.044, 23.499], [2.783, 8.783, 13.528], [7.805, 6.047, 23.453], [9.382, 9.672, 19.528], [6.038, 3.984, 15.6], [0.07, 4.297, 21.687], [6.779, 9.476, 19.792], [0.072, 7.797, 21.686], [10.249, 9.546, 23.499], [9.101, 7.796, 23.079], [9.944, 5.968, 14.849], [9.115, 2.419, 19.439], [2.409, 4.39, 19.392], [2.424, 2.07, 14.884], [0.197, 9.463, 17.876], [3.849, 4.294, 23.077], [7.851, 0.796, 21.495], [2.071, 6.272, 15.188], [7.807, 2.548, 23.454], [7.852, 7.795, 21.495], [7.565, 0.972, 15.912], [6.518, 4.054, 17.803], [6.438, 2.546, 21.979], [1.703, 3.991, 17.551], [0.606, 9.635, 15.864], [1.297, 6.058, 19.885], [2.6, 0.796, 21.49], [5.322, 0.796, 21.687], [9.103, 0.795, 23.078], [0.072, 0.796, 21.683], [1.186, 6.048, 21.973], [2.614, 7.623, 19.377], [4.997, 2.545, 23.504], [6.438, 9.546, 21.976], [-0.048, 2.88, 17.931], [5.324, 7.795, 21.686], [9.1, 4.295, 23.081], [7.806, 9.548, 23.452], [8.008, 7.949, 19.182], [2.598, 4.296, 21.493], [10.248, 6.046, 23.502], [1.624, 8.017, 17.703], [7.651, 2.712, 14.883], [8.95, 0.323, 14.43], [1.128, 4.388, 13.783], [4.104, 9.009, 15.977], [4.942, 9.415, 14.126], [4.215, 0.476, 18.452], [1.247, 1.037, 17.736], [9.425, 4.594, 18.263], [8.168, 7.613, 15.17], [0.454, 1.163, 15.296], [5.625, 2.076, 16.291], [6.847, 0.69, 17.89], [5.46, 9.431, 17.523], [2.23, 8.324, 15.642], [9.318, 8.058, 17.644], [0.974, 3.875, 11.36], [5.397, 6.143, 18.122], [2.664, 4.254, 15.645]]}, "run_times": ["melt and quench of 2 cells with the learned potential PET-MAD, 64 runs (163 atoms): 2,035 to 5,457 s each on 4 vCPUs (AMD EPYC, Intel Xeon).", "r²SCAN relaxation, 127 runs (163 atoms): 138 to 1,285 s each on 16 vCPUs (AMD EPYC, Intel Xeon).", "HSE06 single point, 4 runs (163 atoms): 678 to 1,212 s each on 16 vCPUs (Intel Xeon)."]}